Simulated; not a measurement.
{"formula": "CdZnTe2", "space_group": "P-4m2", "property": "point defect", "of": {"defect": "In on Cd's site"}, "method": {"name": "r²SCAN+rVV10 supercell at one k-point, searched from several starting structures in PBEsol, corrected for its size, and set against HSE06's band edges", "program": "VASP 6.6.1, with our DFT code for the band edges and the permittivity, and pydefect 0.10.1 for the correction", "known_error": "Twenty donors' levels were 0.15 eV from measured ones on average, but the seven deeper than 0.1 eV were 0.4 off and the worst 1.4; formation energies were 0.5 eV off for Schottky and Frenkel pairs, nearly all in halides, and a like calculation of neutral oxygen vacancies was 0.8 eV off."}, "notes": ["Charges from +1 to −1 were calculated, in a supercell of 48 atoms whose images lie 11.8 Å apart. There, at one mean-value k-point, away from Γ, VASP relaxed nine defect structures with PBEsol, and then, with r²SCAN+rVV10, the best at each charge that the defect held. A relaxation stops, often at its first step in the second functional, once it is predicted to gain under 4 meV more in the first or 8 meV in the second, and that gain is counted. One that runs out of steps may have up to 50 meV left. The size correction (after Kumagai and Oba) uses a static permittivity of 10.4 to 10.6 by axis.", "Only the nearest neighbours are listed, so longer bonds may be left out.", "The remaining notes are on the crystal's structure and ground state.", "The gap in r²SCAN+rVV10 is typically 20 to 30% too narrow, by our tests.", "With spin–orbit coupling a gap in r²SCAN+rVV10 is usually too narrow, so it needn't be nearer the real one than the gap without."], "caution": "Some of these results are doubtful; see the notes after them.", "values": {"host_band_gap_eV": 1.82, "stable_charges": null, "transition_levels": [{"charges": "+1/0", "above_valence_band_eV": null, "below_conduction_band_eV": null}, {"charges": "0/-1", "above_valence_band_eV": null, "below_conduction_band_eV": null}], "formation_energy_with_fermi_level_at_valence_band_top_eV": {"+1": -0.71, "0": null, "-1": 2.77}, "formation_energy_with_fermi_level_in_mid_gap_eV": null, "growth_for_these_energies": {"favours_the_defect": "most", "chemical_potentials_from_elements_at_0_K_eV": {"In": -0.01, "Cd": -0.16}, "in_equilibrium_with": ["the phases into which the crystal would decompose, in its place", "solid ZnTe from the Materials Project", "solid InTe (structure by analogy)"]}, "unpaired_electrons": {"+1": 0, "0": 1, "-1": 0}}, "structure": {"cell": {"a": 4.436, "c": 6.346}, "sites": [["Cd", "1a", 0, 0, 0], ["Zn", "1c", 0.5, 0.5, 0.5], ["Te", "2g", 0, 0.5, 0.2705]], "relaxed_in": "r²SCAN+rVV10", "starting_structure": "an ordered model of a disordered alloy, made by putting other elements into a structure from the Materials Project or the Crystallography Open Database and relaxing it with the learned potential PET-OMat"}, "ground_state": {"method": "r²SCAN+rVV10", "program": "our DFT code", "energy_above_hull_meV_per_atom": 12, "magnetic_order": "none"}, "notes_on_the_results": {"notes": ["Aligned by the mean electrostatic potential, HSE06's valence-band top lies 0.24 eV below r²SCAN+rVV10's, and its conduction-band bottom 0.21 eV above r²SCAN+rVV10's, whose gap is 1.37 eV with the supercell's settings. These values leave out spin–orbit coupling, which narrows the ground state's gap by 0.27 eV. Unless it is said below, a deep level stays put while those edges move, so its depth changes by that edge's shift.", "The charges' crossing (+1/−1) lies 1.74 eV above the valence-band top.", "At a charge of +1, it has 4 Te at 2.79 Å, where Cd had 4 Te at 2.80 Å. At a charge of −1, it has 3 Te at 2.93 to 3.04 Å, 1 Cd at 3.08 Å and 2 Zn at 3.23 Å, where Cd had 4 Te at 2.80 Å, and lies 1.8 Å off the site. At a charge of 0 the defect has the localised electron. 34% of its orbital is on one In, with 48% in all on four Te nearby. The In's 4 bonds to Te, of 2.79 Å, lengthen by 0.16 Å.", "These energies put the crystal 12 meV per atom above its competing phases of other formulas, which is within the functional's error, so it is taken as level with them, which narrows the chemical potentials' range or fixes them.", "These further numbers aren't settled. The distortion that traps the electron costs 0.39 eV, so that its light would peak at 1.35 eV.", "At a charge of 0 the electron is loosely trapped. In our tests such ones came out up to 1.1 eV deeper than in HSE06, so that charge's energy and levels aren't settled. That charge may be the lowest in mid-gap, so the energy there isn't settled.", "These numbers aren't settled, and are only for information. The charges that came out stable are +1, 0 and −1. With the Fermi level at the valence-band top, the formation energy came out at 1.03 eV at a charge of 0. A localised carrier's energy is from an orbital of the distorted cell without it, and moves with its band edge from r²SCAN to HSE06. Counted from the valence-band top, the runs put the level (+1/0) at 1.74 eV and the level (0/−1) at 1.75 eV. In mid-gap the formation energy came out at 0.20 eV.", "With the Fermi level less than 0.71 eV above the valence-band top its energy is below zero, so it would form until it had pushed the Fermi level back.", "The remaining notes are on the crystal's structure and ground state.", "Another structure of this formula, one from the Materials Project in space group I-42d, lies 8 meV per atom below the crystal."]}, "run_times": {"this_property": ["Our DFT code, r²SCAN single point, 2 runs (4 atoms): 5 s (72 k-points) and 7 s (294 k-points) on 4 vCPUs (AMD EPYC).", "Our DFT code, r²SCAN single point with band energies, 3 runs (4 atoms): from 4 s (72 k-points, bands at 13 k-points) to 10 s (72 k-points, bands at 66 k-points) on 4 vCPUs (AMD EPYC), summing to 18 s.", "Our DFT code, HSE06 single point with band energies (4 atoms, 108 k-points, bands at 2 k-points): 22 s on 16 vCPUs (Intel Xeon).", "Our DFT code, r²SCAN DFPT Γ-point phonons, permittivity and Born charges with their ground state (4 atoms, 245 k-points, 700-point k-mesh for the density and further k-points of its own for the field's response): 1.8 min on 4 vCPUs (Intel Xeon Platinum 8375C).", "pydefect, finite-size charge corrections, 14 runs: 1 to 3 s each on 4 vCPUs, summing to 28 s.", "Its runs, timed or not, include those on the perfect crystal, and any on an element, but not those behind its hull of competing phases."]}}